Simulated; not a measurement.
{"formula": "Rb2YAcSe4", "space_group": "P2/m", "property": "Bader charges", "method": {"name": "r²SCAN+rVV10, with Bader's analysis of the density", "program": "our DFT code", "known_error": "In our tests on over 100 crystals, our DFT code's and VASP's mean charges of an element differed by 0.01 e in the median, and by about 0.3 e at most, in perchlorates, where our DFT code's match a calculation with all the electrons."}, "notes": ["A Bader charge is not an oxidation state: in a salt it's usually smaller, and in an alloy it also counts how the atoms share the space.", "Our own script averages the atoms' charges, and gives any maximum of the density on a bond between two like atoms of a non-metal or metalloid to those atoms.", "The values leave out spin–orbit coupling.", "The remaining notes are on the crystal's structure and ground state.", "The gap in r²SCAN+rVV10 is typically 20 to 30% too narrow, by our tests.", "With spin–orbit coupling a gap in r²SCAN+rVV10 is usually too narrow, so it needn't be nearer the real one than the gap without."], "values": {"mean_charges_e": {"Rb": 0.79, "Y": 1.99, "Ac": 1.99, "Se": -1.39}, "mean_basin_volumes_Å3": {"Rb": 29.1, "Y": 16.0, "Ac": 25.6, "Se": 41.2}}, "structure": {"cell": {"a": 7.621, "b": 4.389, "c": 8.305, "beta": 107.67}, "sites": [["Rb", "1a", 0, 0, 0], ["Rb", "1e", 0.5, 0.5, 0], ["Y", "1f", 0, 0.5, 0.5], ["Ac", "1g", 0.5, 0, 0.5], ["Se", "2m", 0.2171, 0, 0.7], ["Se", "2n", 0.246, 0.5, 0.2924]], "relaxed_in": "r²SCAN+rVV10", "starting_structure": "a calculated one from the Alexandria database"}, "ground_state": {"method": "r²SCAN+rVV10", "program": "our DFT code", "energy_above_hull_meV_per_atom": 23, "magnetic_order": "none"}, "run_times": {"this_property": ["Our DFT code, r²SCAN+rVV10 single point with Bader charges (8 atoms, 140 k-points): 47 s on 4 vCPUs (Intel Xeon)."]}}